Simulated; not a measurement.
{"formula": "Ti6Nb5Au", "space_group": "Immm", "property": "Bader charges", "method": {"name": "r²SCAN, with Bader's analysis of the density", "program": "our DFT code", "known_error": "In our tests on over 100 crystals, our DFT code's and VASP's mean charges of an element differed by 0.01 e in the median, and by about 0.3 e at most, in perchlorates, where our DFT code's match a calculation with all the electrons."}, "notes": ["Sites are numbered by element in the order of the structure's list, and are given only where an element's atoms differ by 0.05 e or more.", "A Bader charge is not an oxidation state: in a salt it's usually smaller, and in an alloy it also counts how the atoms share the space.", "Our own script averages the atoms' charges, and gives any maximum of the density on a bond between two like atoms of a non-metal or metalloid to those atoms.", "Electrons between the atoms, as in an electride, count as an atom's unless the density has a maximum there.", "The values leave out spin–orbit coupling.", "The remaining notes are on the crystal's structure and ground state.", "r²SCAN can give a metal moments that are too large, or that the real one lacks, and can choose the wrong order."], "caution": "The crystal's structure or ground state is in some doubt; see the notes after the results.", "structure": {"cell": {"a": 4.599, "b": 6.538, "c": 13.758}, "sites": [["Ti", "4g", 0, 0.2467, 0], ["Ti", "8l", 0, 0.2514, 0.3325], ["Nb", "2b", 0, 0.5, 0.5], ["Nb", "4i", 0, 0, 0.1649], ["Nb", "4j", 0.5, 0, 0.3297], ["Au", "2c", 0.5, 0.5, 0]], "relaxed_in": "r²SCAN", "starting_structure": "a calculated one from the Alexandria database"}, "values": {"mean_charges_e": {"Ti": 0.89, "Nb": -0.65, "Au": -2.05}, "charges_of_unlike_sites_e": {"Ti1": 0.93, "Ti2": 0.87, "Nb1": -0.58, "Nb2": -0.7, "Nb3": -0.64}, "mean_basin_volumes_Å3": {"Ti": 12.0, "Nb": 21.6, "Au": 26.3}}, "ground_state": {"method": "r²SCAN", "program": "our DFT code", "energy_above_hull_meV_per_atom": 88, "magnetic_order": "antiferromagnetic", "kind_of_order_is_decided_in_this_method": false}, "notes_on_the_results": {"notes": ["The remaining notes are on the crystal's structure and ground state.", "The magnetic order is undecided, since the lowest states are too close to rank with confidence."]}, "run_times": {"this_property": ["Our DFT code, r²SCAN single point with Bader charges (12 atoms, 480 k-points, spin-polarised): 2.5 min on 16 vCPUs (Intel Xeon)."]}}